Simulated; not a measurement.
{"formula": "TiNiGa", "space_group": "P-6m2", "property": "magnetic ground state among collinear orders", "method": {"name": "r²SCAN", "program": "dft", "known_error": "On metals of V to Ni other than oxides and halides in our tests, it told rightly whether a magnet has a net moment or is an antiferromagnet in 82 of 96, made strong magnets' net moments 14% too large on average, and gave moments to 13 of 22 that have no magnetic order. Its competing phases and elements may have used any of our builds. Put on one zero, their energies agreed within 0.13 meV per atom in nine of ten, but about one magnetic run in fifty ended in another state."}, "notes": ["The moments are spins alone, and a site's is that within a sphere whose radius is about 0.4 of its atom's shortest bond.", "The polarisation is averaged over about 0.1 eV.", "Moments that are too large can reverse the polarisation's sign, as they do in iron.", "In our tests r²SCAN made most magnetic metals' net moments too large, a few by over half. A weak moment can be several times too large, and even a large one may not be real."], "caution": "Some of these results are doubtful; see the notes after them.", "structure": {"cell": {"a": 4.119, "c": 2.811}, "sites": [["Ti", "1a", 0, 0, 0], ["Ni", "1d", "1/3", "2/3", 0.5], ["Ga", "1f", "2/3", "1/3", 0.5]], "relaxed_in": "r²SCAN", "starting_structure": "a calculated one from the Alexandria database"}, "values": {"magnetic_order": "ferromagnetic", "kind_of_order_is_decided_in_this_method": true, "net_moment_μB_per_formula_unit": 0.88, "magnetisation_T": 0.25, "site_moments_μB": {"Ti": 0.41, "Ni": 0.39}, "spin_polarisation_at_fermi_level_percent": 21, "list_of_orders": [{"order": "parallel spins", "energy_meV_per_magnetic_atom": 0}, {"order": "spins opposed in 1/3 of the Ni–Ti pairs at 2.76 Å and 2/3 at 4.96 Å", "energy_meV_per_magnetic_atom": 10.2}, {"order": "spins opposed in 1/3 of the Ni–Ti pairs at 2.76 Å and all at 4.96 Å (0.3 μB on Ni)", "energy_meV_per_magnetic_atom": 11.3}, {"order": "no moments", "energy_meV_per_magnetic_atom": 34}]}, "ground_state": {"method": "r²SCAN", "program": "dft", "energy_above_hull_meV_per_atom": 69}, "notes_on_the_results": {"notes": ["By their coarse meshes of k-points, the list's energies can be several meV off.", "The crystal lies 69 meV per atom above another structure of this formula, a measured one (COD 1522447) in space group P-62m.", "This is the lowest state found from eight collinear starts. The list's distances and energies, per Ti or Ni atom, are from rougher runs with fewer k-points, on the structure relaxed from parallel spins. With the full k-points, and relaxed only where that promised a gain, the best other state (spins opposed in 1/3 of the pairs at 2.76 Å and all at 4.96 Å) lies 9.2 meV per Ti or Ni atom higher."]}}